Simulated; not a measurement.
{"formula": "Cu2HgSiTe4", "space_group": "I-42m", "property": "band gap", "method": {"name": "HSE06, without phonons or spin–orbit coupling, but for the values that name the coupling", "program": "dft", "known_error": "In our tests on 80 compounds of Cu or Ag, HSE06 missed the measured gap by 0.35 eV on average, and was usually too narrow."}, "notes": ["The change that spin–orbit coupling makes to the gap is from HSE06 made self-consistent with it.", "Coordinates of k are in the reciprocal axes of the conventional cell.", "The remaining notes are on the crystal's structure and ground state.", "The ground state's two gaps alone don't show whether spin–orbit coupling has inverted the bands."], "values": {"band_gap_eV": 0.85, "gap_type": "indirect", "valence_top_at": "Γ", "conduction_bottom_at": "zone-boundary point k = (0.5, 0.5, 0)", "least_direct_gap_eV": 0.88, "least_direct_gap_at": "Γ", "band_gap_with_spin_orbit_eV": 0.62, "least_direct_gap_with_spin_orbit_eV": 0.66}, "structure": {"cell": {"a": 6.117, "c": 11.78}, "sites": [["Cu", "4d", 0, 0.5, 0.25], ["Hg", "2a", 0, 0, 0], ["Si", "2b", 0, 0, 0.5], ["Te", "8i", 0.2295, 0.2295, 0.3646]], "relaxed_in": "r²SCAN+rVV10", "starting_structure": "a calculated one from the Materials Project"}, "ground_state": {"method": "r²SCAN+rVV10", "program": "dft", "energy_above_hull_meV_per_atom": 0, "band_gap_eV": 0.3, "band_gap_with_spin_orbit_eV": 0.14, "magnetic_order": "none"}, "run_times": {"this_property": ["HSE06 single point with band energies, 2 runs (8 atoms, 75 k-points): 67 s (bands at 3 k-points) and 76 s (bands at 1 k-point) on 16 vCPUs.", "HSE06 single point (8 atoms, 75 k-points): 36 s on 16 vCPUs (AMD EPYC).", "HSE06+SOC single point with band energies, 2 runs (8 atoms, 75 k-points): 3.8 min (bands at 2 k-points) and 4.0 min (bands at 3 k-points) on 32 vCPUs (AMD EPYC).", "Together these used 4.9 vCPU-hours."]}}